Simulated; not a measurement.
{"material": "amorphous Al₈₂Si₁₂Hf₆ oxynitride with 50% N", "nominal_atomic_percent": {"Al": 36.09, "Hf": 2.64, "N": 27.99, "O": 27.99, "Si": 5.28}, "how_its_cells_were_made": "The learned potential PET-MAD-S 1.6 cooled 6 melts of about 100 atoms (starting temperature 3300 to 3900 K) at 72 to 86 K/ps, with its pressure corrected to DFT's, to 45% of their starting temperature, and then to 300 K in a few ps. VASP, in r²SCAN+rVV10 without spin, then relaxed each glass's atoms and volume at 0 K. Springs kept the hot anions from pairing. So fast a quench leaves more disorder than a real glass has, and the composition may really crystallise or unmix.", "cell": "Number 1 of 6. One cell's values scatter about the glass's.", "atoms_in_the_cell": {"Al": 36, "Hf": 3, "N": 28, "O": 28, "Si": 5}, "structure": {"method": "A learned potential's quench, last relaxed in r²SCAN+rVV10 by our DFT code.", "cubic_cell_side_angstrom": 10.415, "positions_angstrom": {"Al": [[8.95, 0.46, 4.06], [5.88, 10.36, 2.37], [5.37, 0.78, 7.84], [0.32, 9.41, 8.93], [4.81, 6.68, 7.95], [2.72, 6.93, 1.98], [9.08, 1.38, 1.22], [2.67, 7.56, 9.42], [6.28, 10.01, 5.01], [6.9, 2.91, 9.9], [1.68, 1.59, 1.76], [2.24, 9.06, 7.18], [9.4, 3.2, 3.62], [8.32, 6.17, 3.37], [2.51, 2.08, 6.71], [10.23, 7.3, 1.0], [9.62, 5.05, 9.05], [10.16, 1.28, 6.39], [2.38, 0.71, 9.23], [6.59, 3.3, 2.26], [9.9, 2.01, 9.18], [7.81, 5.51, 0.54], [3.86, 4.25, 2.96], [4.33, 3.49, 8.52], [8.69, 5.18, 5.87], [3.14, 9.69, 1.42], [0.84, 6.6, 7.48], [6.06, 4.92, 5.17], [1.78, 2.8, 4.34], [9.78, 8.74, 5.98], [1.32, 9.13, 4.2], [5.05, 5.53, 0.18], [6.81, 5.09, 8.08], [5.08, 2.02, 4.7], [1.92, 4.3, 8.96], [4.24, 2.33, 0.85]], "Hf": [[1.0, 6.07, 4.0], [5.94, 8.59, 10.34], [3.82, 7.67, 5.37]], "N": [[6.24, 1.27, 6.16], [7.41, 9.92, 3.55], [5.63, 8.44, 5.52], [6.65, 6.86, 7.64], [5.66, 3.76, 0.7], [8.94, 7.6, 2.36], [9.6, 4.94, 4.23], [7.89, 4.4, 9.4], [3.32, 7.63, 7.43], [0.45, 8.4, 7.39], [7.25, 4.03, 6.45], [4.86, 9.15, 1.48], [1.52, 6.07, 9.09], [5.52, 3.65, 3.83], [2.57, 7.55, 3.68], [7.4, 6.3, 5.0], [4.92, 0.33, 3.94], [5.09, 5.04, 8.74], [0.64, 0.82, 8.3], [4.49, 5.67, 5.8], [2.99, 0.88, 0.5], [8.69, 2.08, 4.93], [10.29, 10.28, 5.16], [3.24, 1.87, 5.03], [2.67, 9.59, 5.5], [2.92, 3.79, 7.27], [2.51, 4.48, 4.28], [2.17, 0.01, 2.97]], "O": [[3.1, 2.83, 2.19], [8.32, 2.57, 2.3], [8.09, 8.75, 6.2], [0.26, 3.62, 9.0], [5.81, 1.58, 1.68], [9.65, 5.67, 7.32], [0.26, 1.72, 0.57], [1.69, 5.93, 6.07], [9.48, 0.02, 2.33], [1.01, 6.25, 1.95], [3.91, 5.61, 1.73], [3.13, 3.29, 9.82], [3.5, 1.07, 7.83], [0.13, 7.75, 4.72], [9.42, 6.05, 0.08], [7.47, 9.55, 0.95], [7.6, 4.99, 2.24], [5.66, 2.28, 8.74], [4.38, 7.2, 9.78], [8.3, 1.74, 10.1], [10.21, 8.74, 10.4], [2.4, 8.15, 0.77], [0.57, 2.47, 3.12], [2.22, 9.35, 9.0], [0.94, 2.48, 5.94], [6.5, 6.62, 0.42], [8.79, 1.9, 7.47], [5.67, 9.82, 8.8]], "Si": [[6.94, 7.58, 6.15], [7.66, 2.34, 6.29], [3.26, 0.29, 4.31], [8.33, 9.15, 2.28], [2.99, 4.89, 5.92]]}}, "density": {"method": "The volume that VASP's r²SCAN+rVV10 gave after the learned potential's quench.", "known_error": "It was 4% from the measured density (root mean square) in 45 oxide glasses and dense films.", "g_per_cm3": 3.66}, "thermal_conductivity": {"method": "Calculated by the harmonic theory of Allen and Feldman, in r²SCAN+rVV10 without spin, by our plane-wave PAW DFT code. That relaxed the cell's atoms again at its volume, to 0.003 eV/Å, and found its force constants by perturbation theory, at 500 eV and Γ. They were interpolated to 4×4×4 wavevectors, with the long-ranged forces of the Born charges. A mode's diffusivity sums its couplings to the others by the heat flux, and we gave that sum's delta function a Gaussian's standard deviation of 1.6 meV, which is four spacings of the lower half of the modes. The modes have Bose–Einstein statistics, and the structure is frozen at every temperature. Anharmonicity, the long free paths of sound waves, any electrons' heat and a film's interfaces are left out.", "known_error": "It usually reads low, and it failed its check on films. For about 55 bulk oxide glasses at room temperature, it gave a median 0.8 of the measured value, and 0.65 to 1.1 for eight in ten. About a quarter of those were measured as diffusivities, which we multiplied by our own heat capacities. For 19 oxide and nitride films the median was 0.8 too, but that range was 0.5 to 1.6, and it predicted the changes between one laboratory's films no better than assuming none. In–Zn and In–Ga–Zn oxides read 0.45 to 0.75, and no oxide of Hf or Zr could be checked. Other temperatures are nearly unchecked, and the cold values can be much lower still, as Si₃N₄'s was at 100 K.", "cautions": ["Some of these results are doubtful; see the notes after them."], "at_300_k_w_per_m_k": 1.28, "along_x_y_and_z_at_300_k_w_per_m_k": [1.32, 1.19, 1.32], "by_temperature_w_per_m_k": {"100 K": 0.468, "150 K": 0.76, "200 K": 0.986, "250 K": 1.15, "300 K": 1.28, "400 K": 1.44, "500 K": 1.53, "600 K": 1.59}, "notes_on_the_results": {"cautions": ["In this cell, halving or doubling the Gaussian changes the value at 100 K by 10%."]}}, "dielectric_response": {"method": "Perturbation theory in r²SCAN+rVV10 by our DFT code, on a shifted 2×2×2 mesh, with the ions' part from the harmonic modes at Γ. One soft mode can dominate that part in a cell.", "known_error": "These weren't themselves checked against measurements. In 356 oxide cells both constants were a median 2% above those of a method in VASP, whose static constant erred by about 25% against measured oxides. That one was 1.6 to 1.8 times too high for five of nine films with much La or Zr, and only 0.4 to 0.6 of the four highest measured constants, those of Nb₂O₅, SrTa₂O₆, LaLuO₃ and a bismuth borate.", "electronic_dielectric_constant": 3.64, "static_dielectric_constant": 10.5, "mean_born_charges_e": {"Al": 2.72, "Hf": 4.27, "N": -2.41, "O": -2.09, "Si": 3.04}}, "run_times": ["r²SCAN+rVV10 relaxation, perturbation theory with a field and Allen–Feldman sums in our DFT code (100 atoms): 387 s on 16 vCPUs (AMD EPYC)."]}